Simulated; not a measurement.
{"formula": "LiNO3·3H2O", "space_group": "Cmcm", "property": "effective masses", "method": {"name": "r²SCAN+rVV10 without spin–orbit coupling or phonons, as the bare bands' conductivity masses, averaged over each edge's carriers at 300 K", "program": "The DFT code and BoltzTraP2 26.3.1"}, "notes": ["A carrier's mass is the harmonic mean over directions.", "The distance to the next band is the least at one k-point, among the states within 0.1 eV of the edge.", "A density-of-states mass gives the effective density of states at 300 K, and can lie under the conductivity mass where a band isn't parabolic.", "Coordinates of k are in the reciprocal axes of the conventional cell.", "The remaining notes are on the crystal's structure and ground state.", "The gap in r²SCAN+rVV10 is typically 20 to 30% too narrow, by our tests."], "caution": "Some of these results are doubtful; see the notes after them.", "structure": {"cell": {"a": 6.492, "b": 12.566, "c": 5.933}, "sites": [["Li", "4a", 0, 0, 0], ["N", "4c", 0, 0.2161, 0.25], ["H", "8f", 0, 0.3056, 0.6195], ["H", "8g", 0.186, 0.5408, 0.25], ["H", "8g", 0.2041, 0.4171, 0.25], ["O", "4c", 0, 0.3168, 0.25], ["O", "4c", 0, 0.6476, 0.25], ["O", "8f", 0, 0.1684, 0.066], ["O", "8g", 0.2152, 0.982, 0.25]], "relaxed_in": "r²SCAN+rVV10", "starting_structure": "a measured one from the Crystallography Open Database"}, "values": {"electron_mass_mₑ": 3.5, "electron_masses_by_direction_mₑ": {"along c": 2.8, "along b": 3.0, "along a": 5.9}, "electron_density_of_states_mass_mₑ": 3.4, "effective_density_of_conduction_states_at_300_K_per_cm3": 1.6e+20, "conduction_bottom_at": "zone-boundary point k = (0, 1, 0)", "distance_to_the_next_conduction_band_eV": 0.22, "hole_mass_mₑ": 15, "hole_masses_by_direction_mₑ": {"along b": 8.7, "along c": 21, "along a": 32}, "hole_density_of_states_mass_mₑ": 12, "effective_density_of_valence_states_at_300_K_per_cm3": 1e+21, "valence_top_at": "Γ", "distance_to_the_next_valence_band_eV": 0.0}, "ground_state": {"method": "r²SCAN+rVV10", "program": "dft", "energy_above_hull_meV_per_atom": 1, "magnetic_order": "none"}, "notes_on_the_results": {"notes": ["The remaining notes are on the crystal's structure and ground state.", "Its volume ends 7% smaller than in the measured structure from which it began. The calculation leaves out thermal and zero-point expansion."], "on_the_method": {"known_error": "We have no test on bands as narrow as its electrons' and holes', whose masses depend strongly on the functional, and whose real carriers often hop as small polarons."}}, "run_times": {"this_property": ["r²SCAN+rVV10 single point with band energies, 4 runs (28 atoms, 48 k-points): from 5 s (bands at 51 k-points) to 12 s (bands at 320 k-points) on 16 vCPUs (AMD EPYC), summing to 37 s.", "r²SCAN+rVV10 single point with band energies (28 atoms, 48 k-points, bands at 10 k-points): 6 s on 4 vCPUs (AMD EPYC).", "BoltzTraP2, band interpolation and Boltzmann transport (28 atoms, 5 bands, 217 irreducible k-points): 5 s on 4 vCPUs (AMD EPYC).", "Together these used 11 vCPU-minutes."]}}